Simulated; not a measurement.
{"molecule": "Al(OMe)3", "what": "The cross section and rate for the ionisation of trimethoxoaluminium by electrons, with its polarisability, in the gas", "formula": "C3H9AlO3", "ligands": {"OMe": "methoxo"}, "about": "Each species is calculated as one molecule in vacuum, in its lowest form found. Molecules are chosen to fill series, and some have never been made.", "series": ["The ions of M(OMe)3, in the gas", "The ions of Al(OMe)2X, in the gas", "The ions of AlX3, in the gas", "The ions of AlH₃₋ₙ(OMe)ₙ, in the gas", "The ions of AlMe₃₋ₙ(OMe)ₙ, in the gas", "The ions of AlCl₃₋ₙ(OMe)ₙ, in the gas", "The ions of Al(OMe)ₙ, in the gas"], "method": {"structure": "The lowest form found of the neutral, a singlet, from starts that the learned potential OrbMol-v2 proposed. It was relaxed in ωB97X-D3(BJ), in PySCF.", "cross_section": "The binary-encounter-Bethe (BEB) model of Kim and Rudd (Phys. Rev. A 50, 3954), a formula with no fitted constant, on the binding and kinetic energies of Hartree–Fock orbitals from PySCF 2.15.1. Those are in def2-TZVP. The level with the largest share (99%) of the orbital that ωB97X-D3(BJ)'s ion lacks is moved to ωB97M-V's vertical ionisation energy, as is any that lies above that, and the others keep Hartree–Fock's energies, which are often too deep. The rates depend strongly on those levels, so they're rougher than the peak. It's the total over all the ions that a collision gives, but leaves out excitation followed by autoionisation. Orbitals of like energies are listed together. Atoms beyond Ne have that basis uncontracted, and SBKJC core potentials, after Huo and Kim (Chem. Phys. Lett. 319, 576). Ionisation from those cores is left out.", "on_G₀W₀'s_levels": "The same sum, on ωB97X-D3(BJ)'s orbitals in that basis, with their binding energies from PySCF's G₀W₀ (density-fitted, by analytic continuation), and with no level moved. Each estimates a band of the photoelectron spectrum, without spin–orbit coupling, though beyond about 20 eV a real band often breaks up into satellites. Levels that DFT puts deeper than 40 eV only keep DFT's energies, and are marked so. A level's make-up is Löwdin's, in the free atoms' orbitals.", "dipole_and_polarisability": "ωB97M-V without its VV10 term, in PySCF, with all electrons in x2c-TZVPPall and diffuse functions. The polarisability is the electronic part alone, from the dipole in small static fields."}, "checks_against_measurements": ["On 13 measured peak cross sections of main-group molecules (etchants, CO2 and halides of Si, Ga, Ge and Sn), BEB on Hartree–Fock's levels is off by a mean of 1.54 Å² (20.6%), and it misses the limits that were set beforehand (20% in values, 50% in their differences, and 85% of those with the right sign). Its mean signed error is -9.8%, and its largest is 3.71 Å². Its differences between related molecules are 38% off, and 10 of the 11 that are clearly not zero have the right sign. On those 13, BEB on G₀W₀'s levels is off by 22.7%, and misses the limits too. On 7 more (alcohols, oxides of nitrogen and C2H2), which are too few to judge, the two are off by 12.5% and 20.6%, or 16.1% and 19.5% with a rough value for SiMe4.", "The rates, and the cross sections away from the peak, aren't checked.", "On 240 measured photoelectron bands up to 20 eV, of 50 small closed-shell molecules with no metal (matched in order), G₀W₀ is off by a mean of 0.24 eV (1.6%) and at most 1.0 eV, which passes the limit of 3% that was set beforehand. On 58 measured first bands of closed shells, many with heavy atoms, G₀W₀ is off by a mean of 0.15 eV (1.3%) and at most 0.5 eV, which passes the limit of 3% that was set beforehand. Radicals' aren't checked.", "On 16 measured polarisabilities (of hydrides, halides, three metallocenes and OsO4), ωB97M-V is off by a mean of 0.31 Å³ (3.6%), which passes the limit of 6% that was set beforehand, as do its trends. It had no case like this one, so this counts as unchecked."], "vertical_ionisation_energy_eV": {"ωB97M-V": 10.33, "PBE0-D3(BJ)": 9.75, "r²SCAN-D4": 9.3, "B2GP-PLYP-D3(BJ)": 10.28, "CCSD(T)": 10.58}, "Hartree–Fock_orbitals_[binding_eV,kinetic_eV,electrons]": [[11.8, 51.7, 4, "moved to the ionisation energy"], [12.3, 48.4, 6], [12.6, 50.1, 2], [16.0, 40.0, 2], [16.3, 45.8, 4], [16.6, 34.2, 6], [17.2, 40.2, 4], [18.1, 41.7, 2], [24.7, 41.7, 6], [35.8, 69.6, 6], [306.7, 436.1, 6], [558.6, 794.4, 6]], "BEB_cross_section_Å²": {"12 eV": 0.303, "15 eV": 1.49, "20 eV": 4.34, "30 eV": 9.28, "50 eV": 13.8, "70 eV": 15.2, "100 eV": 15.2, "200 eV": 12.5, "500 eV": 7.56, "1000 eV": 4.63}, "its_peak": {"eV": 84, "Å²": 15.3}, "BEB_rate_coefficient_for_Maxwellian_electrons_m³_per_s": {"kT = 2 eV": {"value": 2.3e-16, "with_the_methods'_highest_and_lowest_ionisation_energies": [2.1e-16, 3.6e-16]}, "kT = 3 eV": {"value": 2.1e-15, "with_the_methods'_highest_and_lowest_ionisation_energies": [2e-15, 2.8e-15]}, "kT = 5 eV": {"value": 1.6e-14, "with_the_methods'_highest_and_lowest_ionisation_energies": [1.5e-14, 1.8e-14]}, "kT = 10 eV": {"value": 9.1e-14, "with_the_methods'_highest_and_lowest_ionisation_energies": [9e-14, 9.9e-14]}}, "on_G₀W₀'s_levels": {"G₀W₀_levels_[binding_eV,kinetic_eV,electrons,make-up]": [[10.7, 54.9, 4, "74% O 2p"], [11.3, 53.0, 6, "66% O 2p"], [11.4, 48.4, 2, "60% O 2p"], [15.0, 37.9, 2, "45% C 2p, 27% O 2p"], [15.2, 44.0, 4, "42% O 2p, 36% C 2p"], [15.5, 32.6, 6, "49% C 2p, 24% O 2p"], [16.0, 41.2, 4, "43% O 2p, 34% C 2p"], [16.8, 41.9, 2, "49% O 2p, 26% C 2p"], [22.2, 43.6, 6, "37% C 2s, 31% H 1s"], [30.5, 69.8, 6, "66% O 2s"], [280.6, 435.6, 6, "99% C 1s", "DFT's"], [522.3, 793.8, 6, "100% O 1s", "DFT's"]], "BEB_cross_section_Å²": {"12 eV": 0.392, "15 eV": 1.77, "20 eV": 5.29, "30 eV": 10.7, "50 eV": 15.6, "70 eV": 16.9, "100 eV": 16.7, "200 eV": 13.7, "500 eV": 8.21, "1000 eV": 5.02}, "its_peak": {"eV": 81, "Å²": 17.0}, "BEB_rate_coefficient_for_Maxwellian_electrons_m³_per_s": {"kT = 2 eV": 2.7e-16, "kT = 3 eV": 2.6e-15, "kT = 5 eV": 1.9e-14, "kT = 10 eV": 1.1e-13}, "agreement": "Its first level, at 10.74 eV, is 4% above ωB97M-V's vertical ionisation energy. Its peak is 11% above that on Hartree–Fock's levels, and its rate at kT = 3 eV is 22% above theirs."}, "in_ωB97M-V": {"dipole_moment_D": 0.03, "mean_polarisability_Å³": 10.8}, "atoms_in_ωB97X-D3(BJ)_Å": "Al 0.000 0.000 0.000; C 0.398 -1.096 -2.562; O -0.123 -0.133 -1.674; H -0.423 -1.590 -3.110; H 1.057 -0.611 -3.303; H 0.981 -1.876 -2.041; C -1.472 2.381 0.306; O -0.729 1.291 0.800; H -1.587 2.349 -0.792; H -0.976 3.330 0.572; H -2.480 2.388 0.757; C 1.111 -1.262 2.257; O 0.856 -1.157 0.875; H 2.199 -1.239 2.445; H 0.721 -2.220 2.642; H 0.645 -0.444 2.834", "run_times": ["ωB97X-D3(BJ) relaxations of a neutral species, with its vibrations, and its single points in four functionals and with spin–orbit coupling, and its ions at that structure, its Hartree–Fock orbitals and its dipole in small fields, in PySCF (16 atoms): 680 s on 8 vCPUs (AMD EPYC).", "ωB97X-D3(BJ) single points of a neutral and its cation, with the neutral's Hartree–Fock orbitals and G0W0 levels, in PySCF (16 atoms): 122 s on 4 vCPUs (Intel Xeon)."]}